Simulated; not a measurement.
{"material": "amorphous Fe₇₀B₂₄Co₆", "nominal_atomic_percent": {"B": 24.0, "Co": 6.0, "Fe": 70.0}, "how_its_cells_were_made": "The learned potential PET-OMat-S 1.0 cooled 4 melts of about 100 atoms (starting temperature 2400 to 2600 K) at 67 to 73 K/ps, with its pressure corrected to DFT's, to 45% of their starting temperature, and then to 300 K in a few ps. VASP, in r²SCAN at one k-point, with collinear spin from a ferromagnetic start, then relaxed each glass's atoms and volume at 0 K. So fast a quench leaves more disorder than a real glass has, and the composition may really crystallise or unmix.", "cell": "Number 3 of 4. One cell's values scatter about the glass's.", "atoms_in_the_cell": {"B": 24, "Co": 6, "Fe": 70}, "structure": {"method": "A learned potential's quench, relaxed in r²SCAN by VASP.", "cubic_cell_side_angstrom": 10.069, "positions_angstrom": {"B": [[7.43, 9.9, 5.49], [0.19, 0.63, 3.95], [8.44, 4.83, 1.59], [7.76, 2.56, 4.34], [5.12, 8.18, 7.21], [0.55, 8.27, 0.55], [1.61, 5.75, 2.25], [5.0, 0.21, 2.27], [0.12, 2.95, 6.32], [3.63, 1.01, 6.34], [1.53, 3.33, 5.35], [8.06, 2.78, 8.59], [2.08, 7.71, 7.84], [3.66, 7.42, 0.84], [9.24, 7.97, 6.89], [9.89, 5.8, 9.13], [5.62, 3.8, 6.17], [4.89, 3.25, 1.01], [2.45, 4.92, 5.91], [3.11, 0.73, 9.99], [8.9, 6.86, 5.48], [7.69, 1.44, 1.45], [2.78, 4.68, 9.13], [5.29, 3.22, 9.2]], "Co": [[5.84, 6.55, 3.43], [4.76, 2.31, 7.42], [6.92, 1.47, 7.65], [3.48, 6.74, 6.62], [0.21, 7.68, 8.65], [7.16, 8.06, 6.47]], "Fe": [[9.47, 4.11, 7.99], [6.62, 4.21, 8.03], [7.85, 6.86, 1.99], [6.01, 1.84, 5.24], [1.85, 10.03, 1.78], [8.11, 0.65, 3.59], [4.35, 9.3, 0.61], [0.18, 5.03, 5.6], [6.31, 4.0, 4.22], [5.5, 9.94, 6.31], [8.02, 3.57, 6.15], [6.29, 9.03, 8.93], [4.89, 7.84, 5.11], [1.57, 5.69, 7.76], [6.26, 4.79, 1.91], [4.75, 5.15, 9.98], [2.1, 4.53, 3.82], [5.99, 9.59, 3.94], [9.89, 1.76, 8.07], [3.83, 0.68, 4.16], [8.91, 1.29, 5.82], [1.9, 3.36, 7.48], [3.04, 9.09, 6.44], [0.93, 7.3, 6.07], [8.32, 8.11, 9.93], [0.32, 4.0, 2.13], [9.82, 2.81, 4.23], [1.92, 7.73, 2.02], [4.15, 4.66, 7.5], [9.21, 2.75, 0.24], [2.75, 4.05, 1.31], [0.11, 6.83, 3.65], [6.95, 3.22, 0.28], [6.67, 5.8, 5.89], [7.65, 7.91, 4.09], [9.62, 8.89, 2.37], [6.21, 6.63, 8.3], [3.67, 1.62, 1.68], [9.8, 1.29, 2.01], [9.96, 6.33, 1.09], [5.8, 7.24, 0.76], [8.58, 6.15, 7.48], [7.76, 5.57, 9.84], [6.89, 9.42, 1.61], [4.08, 8.44, 2.82], [4.2, 3.39, 3.16], [1.71, 9.17, 4.2], [3.57, 2.97, 5.45], [8.39, 9.7, 7.62], [0.73, 9.49, 7.17], [2.2, 8.96, 9.48], [7.93, 0.73, 9.69], [1.44, 2.0, 0.49], [1.49, 1.23, 5.68], [2.01, 6.48, 10.03], [4.38, 5.24, 4.9], [9.43, 9.08, 5.1], [3.8, 5.96, 2.29], [5.56, 1.22, 0.2], [4.32, 0.1, 8.34], [6.04, 1.94, 2.64], [2.18, 1.07, 8.11], [0.08, 0.01, 9.75], [8.16, 3.1, 2.49], [2.52, 6.84, 4.32], [3.42, 2.76, 9.45], [4.01, 7.49, 8.82], [8.32, 5.24, 3.85], [1.88, 2.11, 3.28], [0.91, 4.19, 9.79]]}}, "density": {"method": "The volume that VASP's r²SCAN gave after the learned potential's quench.", "known_error": "Against 31 measured amorphous metals it was 3% high on average, and its root-mean-square error in a change was 9%.", "g_per_cm3": 7.36}}